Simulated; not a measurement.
{"formula": "Sc4RuIr", "space_group": "P4/mmm", "property": "orbital make-up of the electronic states", "method": {"name": "r²SCAN, with Löwdin's projections of the states", "program": "our DFT code", "known_error": "In our tests on 61 crystals, our DFT code and VASP agreed within 0.05 eV on a centre and 1 point on a share nine times in ten, but another choice of orbitals often changes a share by 10 to 60% of itself, and typically moves a centre by 0.1 eV, or by 0.3 for an early metal's d and 0.7 for a metal's p."}, "notes": ["Our DFT code projects the states on free atoms' orbitals, made orthogonal by Löwdin's method, and our own script averages over energy, so counts and shares are approximate.", "A shell's centre is the mean energy of the middle 80% of its filled states, over all its element's atoms, and its marks are the means around their 10% and 90% points. Its count includes its share of the bonds, so a formally empty shell has one too.", "Energies are from the Fermi level, and states are counted down to −12 eV, or −17 for Sc 3d. A shell may have gaps between its marks, so its centre is a mean and needn't be a level. Weight in a distant band can pull a mark far out, and the centre too.", "Densities of states are of both spins, and are converged to about 5%, except beside narrow peaks and in dips. Those at the Fermi level are averaged over about 0.1 eV, so beside a steep edge they take in its tail.", "The rest of the states lies in shells that aren't named, such as most elements' outer s, or in no orbital, as between the atoms. Most metals' empty p shells aren't projected on, so their neighbours' counts and shares take in part of that weight.", "The d shell of Sc is wide enough to take in part of the neighbours' states, so its weight in the filled states and at the Fermi level can be too high.", "These states are calculated without spin–orbit coupling, which would split Ir 5d."], "caution": "The crystal's structure or ground state is in some doubt; see the notes after the results.", "values": {"filled_shells": {"Sc 3d": {"electrons_per_atom": 1.8, "centre_eV": -2.09, "lower_mark_eV": -4.1, "upper_mark_eV": -0.4}, "Ru 4d": {"electrons_per_atom": 7.5, "centre_eV": -2.36, "lower_mark_eV": -3.4, "upper_mark_eV": -1.3}, "Ir 5d": {"electrons_per_atom": 8.1, "centre_eV": -3.48, "lower_mark_eV": -4.6, "upper_mark_eV": -2.2}}, "states_at_the_fermi_level_per_eV_per_atom": 0.64, "mean_states_per_eV_per_atom_in_ranges_from_the_fermi_level": {"−1.5 to 0 eV": 0.61, "−0.3 to 0 eV": 0.47, "0 to 0.3 eV": 0.71, "0 to 1.5 eV": 1.13}, "shares_at_the_fermi_level_percent": {"Sc 3d": 62, "Ir 5d": 15, "Ru 4d": 5, "the rest": 18}, "states_at_the_fermi_level_per_eV_per_atom_of_its_element": {"Sc 3d": 0.59, "Ru 4d": 0.2, "Ir 5d": 0.58}}, "structure": {"cell": {"a": 3.191, "c": 11.944}, "sites": [["Sc", "2g", 0, 0, 0.366], ["Sc", "2h", 0.5, 0.5, 0.1283], ["Ru", "1a", 0, 0, 0], ["Ir", "1d", 0.5, 0.5, 0.5]], "relaxed_in": "r²SCAN", "starting_structure": "a calculated one from the Alexandria database"}, "ground_state": {"method": "r²SCAN", "program": "our DFT code", "energy_above_hull_meV_per_atom": 80, "magnetic_order": "ferromagnetic", "kind_of_order_is_decided_in_this_method": false}, "notes_on_the_results": {"notes": ["Within 1.5 eV of the Fermi level the density of states, per eV and atom and averaged over about 0.1 eV, is highest (2.02) at +0.55 eV. It stays above half of that from +0.28 to +0.88 eV. Within 1.5 eV of the Fermi level it is lowest (0.39) at −0.25 eV.", "The remaining notes are on the crystal's structure and ground state.", "DFT often gives a metal weak moments that the real one lacks, so this one's may not be real."]}, "run_times": {"this_property": ["Our DFT code, r²SCAN single point with density of states, 2 runs (6 atoms, 2,646-point k-mesh for the density of states, spin-polarised): 21 s (363 k-points) and 35 s (1,445 k-points) on 16 vCPUs (AMD EPYC)."]}}